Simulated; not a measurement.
{"formula": "CaCrO4", "space_group": "I4_1/amd", "property": "point defect", "of": {"defect": "Li on Ca's site"}, "method": {"name": "r²SCAN supercell at one k-point, searched from several starting structures in PBEsol, corrected for its size, and set against HSE06's band edges", "program": "VASP 6.6.1, with our DFT code for the band edges and the permittivity, and pydefect 0.10.1 for the correction", "known_error": "Twenty-four acceptors' levels were 0.26 eV from measured ones on average, and mostly too deep, and localised holes were up to 0.8 eV too deep; formation energies were 0.5 eV off for Schottky and Frenkel pairs, nearly all in halides, and a like calculation of neutral oxygen vacancies was 0.8 eV off."}, "notes": ["Charges from +1 to −1 were calculated, in a supercell of 48 atoms whose images lie 9.6 Å apart. There, at one mean-value k-point, away from Γ, VASP relaxed ten defect structures with PBEsol, and then, with r²SCAN, the best at each charge that the defect held. A relaxation stops, often at its first step in the second functional, once it is predicted to gain under 4 meV more in the first or 8 meV in the second, and that gain is counted. One that runs out of steps may have up to 50 meV left. The size correction (after Kumagai and Oba) uses a static permittivity of 7.0 to 9.9 by axis.", "O₂ is taken as no richer than at 1000 K and 1 bar, and all else is at 0 K.", "Only the nearest neighbours are listed, so longer bonds may be left out. In such a compound of Cr, HSE06's gap may be too wide as well as too narrow, and the levels' depths err with it. The edges' error also passes into the formation energies of charged states, and of those with a shallow or localised carrier.", "The remaining notes are on the crystal's structure and ground state.", "In a chromate or an alkali metal's vanadate, the gap in r²SCAN can be too wide, as four were by 15 to 23% in our tests."], "caution": "Some of these results are doubtful; see the notes after them.", "structure": {"origin_choice": 2, "cell": {"a": 7.23, "c": 6.254}, "sites": [["Ca", "4a", 0, 0.75, 0.125], ["Cr", "4b", 0, 0.25, 0.375], ["O", "16h", 0, 0.0702, 0.2154]], "relaxed_in": "r²SCAN", "starting_structure": "a measured one from the Crystallography Open Database"}, "values": {"host_band_gap_eV": 3.69, "stable_charges": [0, -1], "further_charges_may_be_stable": true, "transition_levels": [{"charges": "0/-1", "above_valence_band_eV": 1.24, "below_conduction_band_eV": 2.46, "kind": "hole localised at the defect"}], "formation_energy_with_fermi_level_at_valence_band_top_eV": {"+1": 3.4, "0": 2.67, "-1": 3.91}, "formation_energy_with_fermi_level_in_mid_gap_eV": 2.06, "growth_for_these_energies": {"favours_the_defect": "most", "chemical_potentials_from_elements_at_0_K_eV": {"Li": -3.08, "Ca": -6.34}, "in_equilibrium_with": ["O₂ gas at 1000 K and 1 bar", "solid Cr₂O₃ from the Materials Project", "solid Li₂CrO₄ from the Materials Project"]}, "unpaired_electrons": {"0": 1, "-1": 0}, "capture_of_a_carrier": {"charge_before": 0, "captures": "electron", "zero_phonon_line_eV": 2.46, "relaxation_energy_eV": 0.56, "mean_phonon_energy_meV": 59, "huang_rhys_factor": 9.6, "classical_barrier_to_nonradiative_capture_eV": 1.59, "emission_peak_if_radiative_eV": 1.9, "emission_width_at_300_K_eV": 0.48}}, "ground_state": {"method": "r²SCAN", "program": "our DFT code", "energy_above_hull_meV_per_atom": 0, "magnetic_order": "none"}, "notes_on_the_results": {"notes": ["Aligned by the mean electrostatic potential, HSE06's valence-band top lies 0.67 eV below r²SCAN's, and its conduction-band bottom 0.45 eV above r²SCAN's, whose gap is 2.58 eV with the supercell's settings. Unless it is said below, a deep level stays put while those edges move, so its depth changes by that edge's shift.", "At the level (0/−1) the hole is localised on and around one O (one with 2 Ca and 1 Cr neighbours). Its energy is taken from the orbital that it empties, in the distorted cell with that orbital filled, since r²SCAN would spread it out, and moves with the valence-band top from r²SCAN to HSE06. It isn't known whether the defect can turn positive, since no starting structure put a second hole into the first one's distortion.", "At a charge of −1, it has 4 O at 2.04 to 2.62 Å, where Ca had 8 O at 2.38 to 2.49 Å (of which 4 O are now 2.63 to 2.99 Å away), and lies 0.5 Å off the site. At a charge of 0 the defect has the localised hole. 38% of its orbital is on one O, with 50% in all on two more O nearby. The first O's bond to Cr, of 1.65 Å, lengthens by 0.02 Å, and its 2 bonds to Ca, of 2.39 to 2.47 Å, lengthen by between 0.08 and 0.18 Å. Farther out, one Li at 4.11 Å moves most, by 0.45 Å.", "At a charge of +1 it or the atoms near it can rearrange, but the best such structure that was found misses being stable by 0.73 eV where it comes nearest: it has 5 O at 1.96 to 2.62 Å, where Ca had 8 O at 2.38 to 2.49 Å (of which 3 O are now 2.59 to 2.75 Å away), and lies 0.6 Å off the site, and 4 O atoms have moved 0.6 to 0.8 Å off their sites, and two O have formed a bond of 1.47 Å.", "At a charge of 0 the defect can capture an electron from the conduction-band bottom, which frees 2.46 eV. The atoms then move, by 2.2 amu^½ Å in mass-weighted distance, and give 0.56 eV to phonons, so the emission peaks at 1.90 eV. Of that relaxation, 0.28 eV is the correction for the cell's size, mostly for the ions' polarisation beyond it. The motion and its forces are only those within the cell. By the forces that set off that motion, the phonons' mean energy is 59 meV, and so the Huang–Rhys factor is 9.6. That makes the band 0.43 eV wide at half its height in the cold, and 0.48 eV at 300 K. The two states' parabolas cross 1.6 eV up, which is the classical barrier to capture without light. Any error in HSE06's gap passes into these energies. Stiff modes rule the phonons' mean energy, so the Huang–Rhys factor is a lower bound. The electron is taken from its band's edge, though by this method it first traps itself in this crystal, by 0.30 eV, which would lower the zero-phonon line by as much. In our tests in GaN, this method's emission peaks were 0.15 to 0.9 eV too low.", "By this method a hole also traps itself in the perfect crystal, by 0.40 eV, so no more than the rest of its depth binds it to the defect."]}, "run_times": {"this_property": ["Our DFT code, r²SCAN single point (12 atoms, 4×4×4 k-mesh): 8 s on 4 vCPUs (Intel Xeon Platinum 8488C).", "Our DFT code, HSE06 single point (12 atoms, 4×4×4 k-mesh): 18 s on 16 vCPUs (Intel Xeon).", "Our DFT code, r²SCAN single point with band energies (12 atoms, 5×5×5 k-mesh, bands at 4 k-points): 8 s on 4 vCPUs (Intel Xeon).", "Our DFT code, r²SCAN DFPT Γ-point phonons, permittivity and Born charges with their ground state (12 atoms, 5×5×5 k-mesh, further k-points of its own for the field's response): 21 s on 16 vCPUs (AMD EPYC).", "pydefect, finite-size charge corrections, 20 runs: 2 s each on 4 vCPUs, summing to 40 s.", "Its runs, timed or not, include those on the perfect crystal, and any on an element, but not those behind its hull of competing phases."]}}